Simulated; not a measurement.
{"formula": "Ba3CeSe7", "space_group": "Imm2", "property": "orbital make-up of the electronic states", "method": {"name": "r²SCAN+rVV10, with Löwdin's projections of the states", "program": "our DFT code", "known_error": "In our tests on 61 crystals, our DFT code and VASP agreed within 0.05 eV on a centre and 1 point on a share nine times in ten, but another choice of orbitals often changes a share by 10 to 60% of itself, and typically moves a centre by 0.1 eV, or by 0.3 for an early metal's d and 0.7 for a metal's p."}, "notes": ["Our DFT code projects the states on free atoms' orbitals, made orthogonal by Löwdin's method, and our own script averages over energy, so counts and shares are approximate.", "A shell's centre is the mean energy of the middle 80% of its filled states, over all its element's atoms, and its marks are the means around their 10% and 90% points. Its count includes its share of the bonds, so a formally empty shell has one too.", "Energies are from the valence-band top, and states are counted down to −12 eV, or −17 for Ba 5p, Ce 5d and Se 4p. A shell may have gaps between its marks, so its centre is a mean and needn't be a level. Weight in a distant band can pull a mark far out, and the centre too.", "The shares of the highest filled and the lowest empty state are means over any states that are degenerate with them. Those within 0.3 eV can differ, since a flatter band nearby can outweigh that state.", "The rest of the states lies in shells that aren't named, such as most elements' outer s, or in no orbital, as between the atoms. Most metals' empty p shells aren't projected on, so their neighbours' counts and shares take in part of that weight.", "The empty d shell of Ba is projected on for the shares, and not for the counts.", "The d shells of Ba and Ce are wide enough to take in part of the neighbours' states, so their weight in the filled states can be too high.", "These states are calculated without spin–orbit coupling, which would split Ba 5p, Ce 4f and Se 4p.", "The remaining notes are on the crystal's structure and ground state.", "r²SCAN leaves the 4f electron of trivalent Ce at the Fermi level, which can make an insulator a metal. A partly filled 4f shell has several states in r²SCAN, and a calculation can end in one that is up to 0.1 eV per atom above the lowest."], "caution": "The crystal's structure or ground state is in some doubt; see the notes after the results.", "values": {"filled_shells": {"Ba 5p": {"electrons_per_atom": 6.0, "centre_eV": -12.2, "lower_mark_eV": -12.7, "upper_mark_eV": -11.2}, "Ce 5d": {"electrons_per_atom": 2.2, "centre_eV": null, "lower_mark_eV": null, "upper_mark_eV": -1.0}, "Ce 4f": {"electrons_per_atom": 1.1, "centre_eV": -0.63, "lower_mark_eV": -1.6, "upper_mark_eV": -0.2}, "Se 4p": {"electrons_per_atom": 4.8, "centre_eV": -1.69, "lower_mark_eV": -3.9, "upper_mark_eV": -0.3}}, "shares_within_0.3_eV_of_the_valence_band_top_percent": {"Se 4p": 83, "Ce 4f": 7, "Ba 5d": 7, "Ce 5d": 1, "the rest": 2}, "shares_within_0.3_eV_of_the_conduction_band_bottom_percent": {"Ce 4f": 92, "Se 4p": 6, "Ba 5d": 1, "Ce 5d": 1, "the rest": 1}, "shares_of_the_highest_filled_state_percent": {"Se 4p": 80, "Ce 4f": 14, "Ba 5d": 4, "Ce 5d": 1, "the rest": 2}, "shares_of_the_lowest_empty_state_percent": {"Ce 4f": 97, "Se 4p": 2, "Ba 5d": 1}}, "structure": {"cell": {"a": 5.784, "b": 12.408, "c": 9.49}, "sites": [["Ba", "2a", 0, 0, 0], ["Ba", "4d", 0, 0.2596, 0.2907], ["Ce", "2b", 0, 0.5, 0.9086], ["Se", "2a", 0, 0, 0.3543], ["Se", "4c", 0.295, 0, 0.6972], ["Se", "4d", 0, 0.2683, 0.9463], ["Se", "4d", 0, 0.4044, 0.6146]], "relaxed_in": "r²SCAN+rVV10", "starting_structure": "a calculated one, made by putting other elements into a structure from the Materials Project or the Crystallography Open Database and relaxing it with the learned potential PET-OMat"}, "ground_state": {"method": "r²SCAN+rVV10", "program": "our DFT code", "energy_above_hull_meV_per_atom": 0, "magnetic_order": "none"}, "notes_on_the_results": {"notes": ["Part of Ce 5d lies far down, among the s bands, which pull its lower mark down to −11.6 eV, and can pull its centre too, which comes out at −3.06 eV, so neither is given as a value.", "The highest energy at which Ba 5p holds most of the states is −11.81 eV, and the next band begins 0.50 eV above that.", "The remaining notes are on the crystal's structure and ground state.", "At its size, the gap in r²SCAN+rVV10 is typically 20 to 40% too narrow, by our tests, and can be under half the real one.", "Its Ce comes out tetravalent, with no moment, which is doubtful in a compound without N, O, F or Cl: in our tests Ce was trivalent in all 30 such compounds that had a gap and a measured structure, though most of their formulas ask for that. So the real crystal, if it exists, may have moments on Ce, and then a narrower gap or none, whatever the method's usual error."]}, "run_times": {"this_property": ["Our DFT code, r²SCAN+rVV10 single point with density of states, 2 runs (11 atoms, 5×5×5 k-mesh, 11×11×11 k-mesh for the density of states): 1.7 min each on 16 vCPUs (AMD EPYC).", "Of these, the runs added for the analysis of the shells (methods run: r²SCAN+rVV10) used 27 vCPU-minutes.", "Of these, the runs added for the analysis of the band edges (methods run: r²SCAN+rVV10) used 27 vCPU-minutes.", "A calculation may also rest on runs that weren't added for it."]}}